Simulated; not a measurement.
{"title": "The residual resistivity of Ru (hcp) with V on sites of Ru, 12.0 for each 100 of all its sites", "composition, at.%": {"Ru": 88.0, "V": 12.0}, "the perfect crystal": "Ru (hcp), P6_3/mmc (194)", "series": ["The residual resistivity of Ru (hcp) with V on sites of Ru", "The residual resistivity of Ru (hcp) with defects, about 12 for each 100 of all the crystal's sites", "The residual resistivity of metals with V on sites of the host, about 12 for each 100 of all the crystal's sites"], "method": "The Kubo–Greenwood formula, summed by our own script on the levels and velocities of plane-wave PAW DFT in VASP 6.6.1, in r²SCAN, PBEsol and LDA, all on structures that PBEsol relaxed at 400 eV on 2×2×2 k-points. Each method has one self-consistent run on each cell, on 8 other inequivalent k-points, at 400 eV, with a Gaussian smearing of 0.1 eV and the PBE PAW datasets V_pv and Ru. These cells have no spin, since PBEsol, begun with parallel moments, had kept none over 0.15 μB by the end of its relaxation, though its iterations can lose weak ones. A periodic cell conducts perfectly by itself, so each one's conductivity, as a mean over directions, was summed with an added scattering rate η of 0.1 to 0.5 eV (a Lorentzian's half width), and fitted to 1/(ρ + aη) + cη. The result is the cells' mean ρ, and the extrapolation is our own. The atoms are at rest, so it leaves out phonons, as well as grain boundaries, surfaces, spin–orbit coupling and localisation beyond the cell.", "structures found by": "Three supercells of different shapes each had 192 Ru sites. In each, 23 random Ru atoms were replaced by V. Each cell was shaken and relaxed on the learned potential PET-MAD, and PBEsol then relaxed its atoms and its cell. The disorder is frozen in, and wasn't annealed. We didn't calculate whether the crystal would hold so much, or would hold it in this form, so a real film may instead have other defects, clusters or a second phase.", "our tests": "We compared about 680 of our results with about 3 defects for each 100 sites, in PBEsol, with the dilute limit by another method and program, which they needn't match exactly. In hosts with ample carriers, about 530 defects with no spin gave a median of 0.99 times that limit, with four fifths between 0.78 and 1.22 times, and all between 0.3 and 2.5. Another 70 weak scatterers, whose limit is under 5 µΩ·cm, gave 0.8 to 2.3 times, and 34 that were run with spin 0.2 to 1.9. In semimetals and other hosts with few carriers, 46 gave 0.1 to 3.3 times. That leaves out the cases that we call unresolved and ten whose guests lay in another place, and no larger amount was compared. The functionals share these errors, so their spread is no bound on them.", "lab check": "This method narrowly passed its lab check on crystals. r²SCAN (or PBEsol, for three with moments) was off by a factor of 1.32 on average, where our limit for passing is 1.35, against the measured residual resistivities of 21 crystals with 2 to 26% of vacancies or solutes. It gave 0.6 to 1.3 times the measured value, but 3.5 times for one nitride whose perfect crystal is unstable. It put in the right order all ten pairs that differ only in amount, and whose measured values differ by over 20%. None had interstitials or exchanged atoms, and none was of NiAl, TiN, Ru, Mo, Rh or Ir.", "results": {"r²SCAN": {"the residual resistivity, in µΩ·cm": 28.3, "the same from each cell alone, µΩ·cm": [28.3, 28.1, 28.4], "the same from η of 0.2 to 0.6 eV, µΩ·cm": 29.6, "the same for the perfect crystal, which should give zero, µΩ·cm": 0.3, "states at the Fermi level, per eV and atom": 0.81, "the perfect crystal's states there": 0.83}, "PBEsol": {"the residual resistivity, in µΩ·cm": 27.6, "the same from each cell alone, µΩ·cm": [27.7, 27.5, 27.7], "the same from η of 0.2 to 0.6 eV, µΩ·cm": 28.9, "the same for the perfect crystal, which should give zero, µΩ·cm": 0.3, "states at the Fermi level, per eV and atom": 0.85, "the perfect crystal's states there": 0.85}, "LDA": {"the residual resistivity, in µΩ·cm": 27.6, "the same from each cell alone, µΩ·cm": [28.3, 27.3, 27.0], "the same from η of 0.2 to 0.6 eV, µΩ·cm": 28.8, "the same for the perfect crystal, which should give zero, µΩ·cm": 0.3, "states at the Fermi level, per eV and atom": 0.85, "the perfect crystal's states there": 0.86}}, "the methods' range, as % of their mean": 3, "the resistivity over the number of defects for each 100 of all the sites, µΩ·cm": {"r²SCAN": 2.4, "PBEsol": 2.3, "LDA": 2.3}, "each element's rough share of the states at the Fermi level within the atoms' spheres, in r²SCAN, %": {"Ru": 85, "V": 15}, "the relaxed cells, in PBEsol": {"density, g/cm³": 12.0, "the perfect crystal's density, g/cm³": 12.7, "swelling over the perfect crystal with as many sites, % by volume (unsure by 0.5 points or more)": -0.2, "the largest principal strain of any cell against the perfect crystal, at equal volumes, % (unsure by up to 2 points)": 0.3, "rms move of the atoms from their sites, Å": 0.03, "shortest and typical distance from an atom of the first element to the nearest of the second, Å": {"V–V": [2.66, 2.72], "V–Ru": [2.53, 2.57], "Ru–Ru": [2.58, 2.61]}}, "the first cell": {"vectors, Å": [[5.358, -9.287, -8.493], [10.718, 0.005, 8.488], [-5.364, -9.288, 8.49]], "atoms, Å": [["V", 0.0, -12.4, 1.12], ["V", 4.05, -14.73, 5.31], ["V", 5.38, -12.4, 5.31], ["V", 4.01, -10.08, 0.98], ["V", 4.0, -10.07, 5.35], ["V", 3.99, -8.52, 3.17], ["V", 2.68, -7.72, 9.56], ["V", 8.04, -16.99, 5.21], ["V", 6.68, -8.52, -1.0], ["V", 5.34, -6.17, 3.24], ["V", 5.36, -6.19, 7.42], ["V", 9.4, -14.66, 5.32], ["V", 8.0, -12.37, 1.05], ["V", 6.68, -8.52, -5.35], ["V", 10.71, -10.81, 3.27], ["V", 10.71, -10.82, 7.35], ["V", 8.08, -7.77, -3.17], ["V", 6.72, -3.83, 3.17], ["V", 10.74, -12.42, 1.05], ["V", 10.67, -10.84, -1.08], ["V", 6.7, -0.81, 5.21], ["V", 12.04, -8.49, -0.98], ["V", 1.34, -3.87, -1.06], ["Ru", 1.33, -14.7, 1.06], ["Ru", 2.67, -15.5, 3.18], ["Ru", 1.34, -13.16, 3.2], ["Ru", 0.0, -12.39, 5.29], ["Ru", 1.34, -13.16, 7.43], ["Ru", -1.35, -10.06, 5.31], ["Ru", -0.01, -10.84, 7.42], ["Ru", -2.69, -7.73, 5.31], ["Ru", -1.35, -8.52, 7.43], ["Ru", 2.67, -17.03, 1.06], ["Ru", 4.0, -17.8, 3.19], ["Ru", 5.36, -15.48, 7.42], ["Ru", 2.68, -12.37, 1.05], ["Ru", 4.02, -13.16, 3.19], ["Ru", 2.69, -12.37, 5.31], ["Ru", 4.02, -13.17, 7.4], ["Ru", 1.33, -10.06, 1.06], ["Ru", 2.69, -10.8, 3.19], ["Ru", 1.35, -10.06, 5.32], ["Ru", 2.68, -10.83, 7.43], ["Ru", 1.34, -10.07, 9.55], ["Ru", 2.67, -10.82, 11.66], ["Ru", 0.0, -7.75, 1.05], ["Ru", 1.34, -8.52, 3.19], ["Ru", -0.01, -7.74, 5.29], ["Ru", 1.35, -8.51, 7.43], ["Ru", -0.01, -7.74, 9.53], ["Ru", 1.35, -8.51, 11.65], ["Ru", -1.34, -5.41, 5.32], ["Ru", -0.01, -6.2, 7.45], ["Ru", 4.02, -14.71, 1.08], ["Ru", 5.36, -15.49, 3.2], ["Ru", 2.67, -12.37, -3.19], ["Ru", 4.01, -13.15, -1.05], ["Ru", 6.69, -14.68, 5.31], ["Ru", 8.03, -15.48, 7.43], ["Ru", 5.35, -12.38, 1.07], ["Ru", 6.71, -13.14, 3.18], ["Ru", 6.7, -13.16, 7.43], ["Ru", 5.35, -12.38, 9.53], ["Ru", 6.7, -13.15, 11.68], ["Ru", 4.04, -10.05, -3.17], ["Ru", 5.35, -10.83, -1.06], ["Ru", 5.33, -10.82, 3.19], ["Ru", 5.35, -10.84, 7.43], ["Ru", 4.0, -10.06, 9.53], ["Ru", 5.36, -10.82, 11.66], ["Ru", 2.68, -7.74, -3.19], ["Ru", 4.02, -8.52, -1.06], ["Ru", 2.68, -7.77, 1.07], ["Ru", 2.69, -7.75, 5.33], ["Ru", 3.99, -8.51, 7.45], ["Ru", 4.01, -8.49, 11.67], ["Ru", 9.35, -17.79, 7.41], ["Ru", 1.34, -5.41, 1.06], ["Ru", 2.69, -6.21, 3.18], ["Ru", 1.33, -5.42, 5.29], ["Ru", 2.68, -6.2, 7.45], ["Ru", 6.69, -14.71, 1.04], ["Ru", 8.05, -15.45, 3.19], ["Ru", 0.01, -3.1, 1.05], ["Ru", 1.35, -3.87, 3.16], ["Ru", 5.36, -12.38, -3.2], ["Ru", 6.7, -13.15, -1.07], ["Ru", 9.38, -14.7, 9.54], ["Ru", 0.01, -15.48, 3.17], ["Ru", 8.05, -12.36, 5.29], ["Ru", 9.38, -13.13, 7.45], ["Ru", 8.03, -12.37, 9.55], ["Ru", -1.34, -13.16, 3.18], ["Ru", 6.68, -10.06, 1.07], ["Ru", 8.03, -10.84, 3.19], ["Ru", 6.68, -10.06, 5.31], ["Ru", 8.04, -10.83, 7.43], ["Ru", 6.7, -10.05, 9.56], ["Ru", 8.04, -10.83, 11.66], ["Ru", 6.7, -10.06, 13.8], ["Ru", -2.7, -10.84, 7.42], ["Ru", 5.4, -7.73, -3.19], ["Ru", 5.35, -7.75, 1.08], ["Ru", 6.69, -8.51, 3.17], ["Ru", 5.33, -7.76, 5.29], ["Ru", 6.69, -8.5, 7.42], ["Ru", 5.36, -7.72, 9.54], ["Ru", 6.7, -8.5, 11.68], ["Ru", 5.34, -7.72, 13.79], ["Ru", -4.03, -8.51, 7.44], ["Ru", 4.02, -5.42, -3.17], ["Ru", 5.36, -6.19, -1.06], ["Ru", 4.02, -5.43, 1.06], ["Ru", 4.02, -5.42, 5.29], ["Ru", 4.03, -5.42, 9.55], ["Ru", 5.35, -6.18, 11.65], ["Ru", 10.7, -15.45, 7.41], ["Ru", -2.7, -12.38, 5.31], ["Ru", 4.01, -3.88, -1.07], ["Ru", 2.67, -3.1, 1.07], ["Ru", 4.03, -3.87, 3.17], ["Ru", 2.67, -3.09, 5.32], ["Ru", 4.02, -3.84, 7.42], ["Ru", 9.38, -13.14, 3.16], ["Ru", 1.34, -0.78, 1.05], ["Ru", 2.68, -1.54, 3.18], ["Ru", 6.73, -10.02, -3.21], ["Ru", 8.03, -10.85, -1.06], ["Ru", 0.0, -17.03, 1.06], ["Ru", 10.73, -12.38, 5.31], ["Ru", 1.33, -13.13, -1.05], ["Ru", 9.38, -10.11, 1.05], ["Ru", 9.37, -10.05, 5.31], ["Ru", 9.38, -10.07, 9.54], ["Ru", 0.0, -10.85, 3.17], ["Ru", 9.37, -8.52, -1.05], ["Ru", 8.03, -7.75, 1.07], ["Ru", 9.38, -8.51, 3.19], ["Ru", 8.02, -7.73, 5.3], ["Ru", 9.38, -8.5, 7.43], ["Ru", 8.03, -7.73, 9.54], ["Ru", -1.35, -8.51, 3.19], ["Ru", 1.34, -14.71, 5.31], ["Ru", 8.04, -6.21, -1.07], ["Ru", 6.68, -5.42, 1.08], ["Ru", 8.03, -6.19, 3.18], ["Ru", 6.69, -5.41, 5.29], ["Ru", 8.03, -6.19, 7.44], ["Ru", 6.7, -5.42, 9.55], ["Ru", 8.04, -6.18, 11.67], ["Ru", 12.05, -14.68, 5.3], ["Ru", 2.68, -15.47, -1.07], ["Ru", 5.36, -3.11, 1.04], ["Ru", 5.38, -3.1, 5.31], ["Ru", 6.7, -3.85, 7.42], ["Ru", 12.05, -13.12, 3.17], ["Ru", -1.36, -10.05, 9.54], ["Ru", 5.36, -1.56, 3.17], ["Ru", 9.39, -10.07, -3.19], ["Ru", 12.06, -10.04, 5.3], ["Ru", 2.68, -10.85, -1.06], ["Ru", 10.72, -7.76, 1.08], ["Ru", 12.05, -8.51, 3.18], ["Ru", 10.72, -7.73, 5.3], ["Ru", 1.33, -8.52, -1.06], ["Ru", 9.38, -5.42, 1.06], ["Ru", 10.72, -6.18, 3.17], ["Ru", 9.37, -5.41, 5.29], ["Ru", 10.71, -6.17, 7.43], ["Ru", 9.38, -5.41, 9.54], ["Ru", 0.0, -6.19, 3.18], ["Ru", 2.66, -12.39, 9.56], ["Ru", 9.37, -3.87, 3.17], ["Ru", 8.02, -3.09, 5.31], ["Ru", 9.38, -3.86, 7.43], ["Ru", 8.03, -3.07, 9.55], ["Ru", -1.34, -3.87, 3.19], ["Ru", 7.98, -1.51, 7.41], ["Ru", 12.03, -10.08, 1.07], ["Ru", 13.4, -10.83, 3.18], ["Ru", 5.4, -17.06, 5.31], ["Ru", 13.4, -7.74, 1.05], ["Ru", 4.03, -8.52, -5.31], ["Ru", 6.69, -14.7, 9.56], ["Ru", 13.4, -6.19, 3.18], ["Ru", 12.06, -5.4, 5.3], ["Ru", 2.68, -6.19, -1.07], ["Ru", 10.72, -3.09, 5.29], ["Ru", 3.99, -10.04, 13.79], ["Ru", 10.7, -1.54, 7.41], ["Ru", 14.72, -10.05, 1.06], ["Ru", 5.36, -10.83, -5.31]]}, "run_times": ["relaxations with the learned potential PET-MAD, and not DFT, 4 runs (192 atoms): 36 to 51 s each on 4 vCPUs (AMD EPYC).", "PBEsol test for moments, in VASP, 3 runs (192 atoms): 2,482 to 4,292 s each on 32 vCPUs (AMD EPYC).", "PBEsol relaxation, in VASP, 4 runs (192 atoms): 1,174 to 2,830 s each on 32 vCPUs (AMD EPYC).", "r²SCAN single point with optical matrix elements, in VASP, 6 runs (192 atoms): 1,785 to 6,029 s each on 32 vCPUs (AMD EPYC, Intel Xeon).", "PBEsol single point with optical matrix elements, in VASP, 6 runs (192 atoms): 1,512 to 5,662 s each on 32 vCPUs (AMD EPYC).", "LDA single point with optical matrix elements, in VASP, 6 runs (192 atoms): 1,938 to 3,692 s each on 32 vCPUs (AMD EPYC)."]}